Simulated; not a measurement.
{"formula": "LaZrSe3", "space_group": "Cmcm", "property": "plasma frequency and Fermi velocity", "method": {"name": "r²SCAN+rVV10", "program": "The DFT code and BoltzTraP2 26.3.1", "known_error": "In our tests on 28 metals, its plasma frequencies missed the measured ones by 13% in the median and were mostly too high, most of all in the magnets Fe and FeSn, at 1.7 and 2.6 times the measured."}, "notes": ["BoltzTraP2 interpolated the bands from 168 irreducible k-points. The sums over the Fermi surface are at 300 K, without spin–orbit coupling. The plasma frequency is Drude's, unscreened. All electrons are taken to have one mean free path λ, which isn't calculated. Correlations that make electrons heavier are left out."], "structure": {"cell": {"a": 3.969, "b": 12.691, "c": 9.904}, "sites": [["La", "4c", 0, 0.2472, 0.25], ["Zr", "4a", 0, 0, 0], ["Se", "4c", 0, 0.9277, 0.25], ["Se", "8f", 0, 0.3591, 0.558]], "relaxed_in": "r²SCAN+rVV10", "starting_structure": "a calculated one from the Open Quantum Materials Database"}, "values": {"plasma_frequency_eV": 2.57, "rms_fermi_velocity_1e5_m_per_s": 4.46, "resistivity_times_mean_free_path_1e-16_ohm_m2": 35.1, "lowest_plasma_frequency_eV": 1.17, "highest_plasma_frequency_eV": 3.65, "resistivity_times_mean_free_path_along_best_axis_1e-16_ohm_m2": 18.4, "resistivity_times_mean_free_path_along_worst_axis_1e-16_ohm_m2": 172}, "ground_state": {"method": "r²SCAN+rVV10", "program": "dft", "energy_above_hull_meV_per_atom": 48, "magnetic_order": "none"}, "notes_on_the_results": {"notes": ["The plasma frequency is 3.65 eV along a, 2.25 along c and 1.17 along b, with a root mean square of 2.57. On their own k-mesh, these sums have 0.32 states per eV and atom at the Fermi level.", "The resistivity times λ is 18.4 × 10⁻¹⁶ Ω m² along a, 39.6 along c and 172 along b, with a harmonic mean of 35.1."]}, "run_times": {"this_property": ["r²SCAN+rVV10 single point with band energies, 3 runs (10 atoms, 180 k-points): from 16 s (bands at 66 k-points) to 23 s (bands at 320 k-points) on 16 vCPUs (AMD EPYC), summing to 55 s.", "BoltzTraP2, band interpolation and Boltzmann transport, 2 runs (10 atoms, 4 bands): 3 s (66 irreducible k-points) and 3 s (168 irreducible k-points) on 4 vCPUs (AMD EPYC).", "Together these used 15 vCPU-minutes."]}}